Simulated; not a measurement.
{"formula": "BaIr2In9", "space_group": "P6/mmm", "property": "plasma frequency and Fermi velocity", "method": {"name": "r²SCAN", "program": "The DFT code and BoltzTraP2 26.3.1", "known_error": "In our tests on 28 metals, its plasma frequencies missed the measured ones by 13% in the median and were mostly too high, most of all in the magnets Fe and FeSn, at 1.7 and 2.6 times the measured."}, "notes": ["BoltzTraP2 interpolated the bands from 80 irreducible k-points. The sums over the Fermi surface are at 300 K, without spin–orbit coupling. The plasma frequency is Drude's, unscreened. All electrons are taken to have one mean free path λ, which isn't calculated. Correlations that make electrons heavier are left out."], "structure": {"cell": {"a": 8.92, "c": 4.33}, "sites": [["Ba", "1a", 0, 0, 0], ["Ir", "2c", "1/3", "2/3", 0], ["In", "3f", 0.5, 0, 0], ["In", "6m", 0.2075, 0.415, 0.5]], "relaxed_in": "r²SCAN", "starting_structure": "a measured one from the Crystallography Open Database"}, "values": {"plasma_frequency_eV": 2.86, "rms_fermi_velocity_1e5_m_per_s": 6.91, "resistivity_times_mean_free_path_1e-16_ohm_m2": 42.6, "lowest_plasma_frequency_eV": 2.61, "highest_plasma_frequency_eV": 3.29, "resistivity_times_mean_free_path_along_best_axis_1e-16_ohm_m2": 33.5, "resistivity_times_mean_free_path_along_worst_axis_1e-16_ohm_m2": 49.3}, "ground_state": {"method": "r²SCAN", "program": "dft", "energy_above_hull_meV_per_atom": 0, "magnetic_order": "none"}, "notes_on_the_results": {"notes": ["The plasma frequency is 2.61 eV in the ab plane and 3.29 along c, with a root mean square of 2.86.", "The resistivity times λ is 49.3 × 10⁻¹⁶ Ω m² in the ab plane and 33.5 along c, with a harmonic mean of 42.6."]}, "run_times": {"this_property": ["r²SCAN single point with band energies (12 atoms, 225 k-points, bands at 36 k-points): 20 s on 4 vCPUs (AMD EPYC).", "r²SCAN single point with band energies, 2 runs (12 atoms, 225 k-points): 11 s (bands at 80 k-points) and 18 s (bands at 320 k-points) on 16 vCPUs (AMD EPYC).", "BoltzTraP2, band interpolation and Boltzmann transport, 2 runs (12 atoms, 5 bands): 6 s (36 irreducible k-points) and 7 s (80 irreducible k-points) on 4 vCPUs (AMD EPYC).", "Together these used 9.9 vCPU-minutes."]}}